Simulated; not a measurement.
{"formula": "MoSi", "space_group": "Cmcm", "property": "optical response and colour of a metal", "method": {"name": "r²SCAN", "program": "dft", "known_error": "In our tests on 21 metals, its reflectance near 633 nm missed the measured one by 4 percentage points in the median, but by 19 to 28 in copper, TiN and AuAl₂, and in an earlier test by 38 in VN."}, "notes": ["The spectrum is that of independent particles, without local fields or spin–orbit coupling. The free electrons' damping isn't calculated, but taken as 0.1 eV. The transitions between bands are smeared by 0.1 eV, and their lifetimes, which would smooth peaks and dips, are left out.", "A reflectance is a flat surface's at normal incidence, and the colour is that of its mirror reflection in daylight. They and ε are means over polarisations. The film is free-standing and has that mean ε, and the sunlight is AM1.5G. The sphere is far smaller than the wavelength, and a value for a range is a mean over photon energy.", "The lowest plasmon is taken as the first energy at which ε₁ rises through zero with an ε₂ under 2, or under 5 if that zero is sharp. The strongest peak of energy loss can lie far higher. Over 8 eV ε₁ often grazes zero, so the plasmon can be many eV wide, and another zero could have counted. Its energy hasn't been tested against measurement."], "caution": "The crystal's structure or ground state is in some doubt; see the notes after the results.", "structure": {"cell": {"a": 3.066, "b": 8.895, "c": 4.116}, "sites": [["Mo", "4c", 0, 0.1387, 0.25], ["Si", "4c", 0, 0.4145, 0.25]], "relaxed_in": "r²SCAN", "starting_structure": "a calculated one from the Alexandria database"}, "values": {"unscreened_plasma_energy_of_free_electrons_eV": 3.56, "least_unscreened_plasma_energy_over_polarisations_eV": 3.04, "polarisation_of_plasmon_and_onset": "along b", "lowest_plasmon_eV": 22.49, "interband_onset_eV": null, "reflectance_percent": {"450 nm": 44, "550 nm": 52, "633 nm": 49, "650 nm": 48}, "permittivity_at_633_nm": {"ε1": 12, "ε2": 19}, "interband_ε2": {"0.5 eV": 36, "0.75 eV": 25, "1 eV": 20, "1.25 eV": 18, "1.5 eV": 18, "2 eV": 20, "3 eV": 12, "5 eV": 14}, "colour_CIELAB": {"L*": 76, "a*": -4, "b*": 6, "C*": 7}, "sunlight_absorbed_by_an_opaque_piece_percent": 50, "daylight_through_a_10_nm_film_percent": 20, "width_of_hyperbolic_range_eV": 0.0, "absorption_of_a_small_sphere_in_water_um2_per_um3": {"400 to 700 nm": 11, "700 to 1350 nm": 4.7}, "mean_interband_ε2_from_800_to_2500_nm": 22}, "ground_state": {"method": "r²SCAN", "program": "dft", "energy_above_hull_meV_per_atom": 100, "magnetic_order": "none"}, "notes_on_the_results": {"notes": ["The free electrons' plasma energy is 3.56 eV (3.0 along a, 4.1 along b and 3.5 along c). The plasmon is given for light polarised along b, where the crystal conducts best. That polarisation's ε₁ first rises through zero at 1.00 eV, but with an ε₂ of 26 that is too damped to count as a plasmon. The lowest zero that is sharp, or has little loss, is the plasmon at 22.49 eV.", "Up to 8 eV, the mean ε₂ of the transitions between bands has local peaks of 23 at 2.2 eV and 20 at 3.8 eV. For light polarised along b, the ε₂ of the transitions between bands is already over 1 at 0.3 eV, the lowest energy that is looked at, so no onset is given. A clear window, in which it stays under 1 just above the plasmon, is looked for only where the plasmon lies under 5 eV.", "At 633 nm, depending on the polarisation, it reflects 54% along a, 48% along b and 44% along c, a contrast of 9 points by the unrounded values.", "Between 0.5 and 5 eV, a small sphere of it in water absorbs with its most prominent peak at 3.04 eV, where its cross-section for each volume is 17 μm² per μm³ and ε is 1.7 + 13i for the polarisation that absorbs most. By 5 eV that cross-section has risen further, to 33. The sphere's plasmon needs ε₁ near −3.5 and a small ε₂.", "From 6.98 eV to 7.77 eV, ε₁ is negative for one polarisation and positive for another, and that is the widest of several such stretches. But to count as hyperbolic it has to be larger in size than ε₂ in both, and no such range is 0.05 eV wide. Within that stretch it comes nearest at 7.25 eV, where ε is 3.9 + 17i along a, −2.6 + 13i along b and 0.53 + 13i along c.", "The remaining notes are on the crystal's structure and ground state.", "Another structure of this formula, one from Alexandria in space group P4/nmm, lies 43 meV per atom below the crystal."]}, "run_times": {"this_property": ["r²SCAN single point with independent-particle optics (4 atoms, 1,050 k-points, 525-point k-mesh for the optics, 49 bands, k·p interpolation between the k-points): 29 s on 4 vCPUs (AMD EPYC)."]}}